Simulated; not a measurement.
{"formula": "Pt2Ag7Au2", "space_group": "C2/m", "property": "Mössbauer parameters", "of": {"nucleus": "197Au"}, "method": {"name": "r²SCAN", "program": "dft", "known_error": "Those of linear gold(I) were 11 to 38% too small, and those of square-planar gold(III) up to 1.9 mm/s off, most of all where the measured one is near zero."}, "notes": ["Spin–orbit coupling is left out, which can move the gradients at and beside Pt and Au. In our tests it moved some heavy elements' by next to nothing, and Bi's in Bi₂Se₃ by over half."], "structure": {"cell": {"a": 7.343, "b": 7.78, "c": 6.918, "beta": 101.19}, "sites": [["Pt", "4g", 0, 0.3232, 0], ["Ag", "2c", 0, 0, 0.5], ["Ag", "4i", 0.1519, 0, 0.9163], ["Ag", "8j", 0.2325, 0.3159, 0.7057], ["Au", "4i", 0.3915, 0, 0.6445]], "relaxed_in": "r²SCAN", "starting_structure": "a calculated one from the Alexandria database"}, "values": {"sites": {"Au": {"isomer_shift_mm_per_s": null, "quadrupole_splitting_mm_per_s": -1.03, "Vzz_1e21_V_per_m2": -9.41, "asymmetry": 0.46, "Vzz_axis": "at 38° to its shortest bond (to Au)"}}}, "ground_state": {"method": "r²SCAN", "program": "dft", "energy_above_hull_meV_per_atom": 91, "magnetic_order": "none"}, "notes_on_the_results": {"notes": ["The parameters are for atoms at rest. Velocities are for the γ ray of 77.3 keV. The splitting has the sign of eQVzz, for the ground level's tabulated quadrupole moment Q of +547 mb (Stone, IAEA, INDC(NDS)-0833, 2021).", "At Au the isomer shift comes out as +1.61 mm/s.", "By Löwdin's projections in the DFT code, Au's d orbitals hold 9.77 electrons, and dxy + dx²−y² − (dxz + dyz)/2 − dz² is +0.03, with z along the axis of Vzz. These counts move charge from anions to cations, so they compare only between sites with like neighbours, and to about 0.03 electron. A positive imbalance makes Vzz more positive, but uneven p orbitals, which aren't counted, often outweigh it.", "The isomer shift is against a source in Pt, from the density at the nucleus by a straight line that is fitted to the measured shifts of 12 sites. It misses those by nearly a fifth of their range, so the shift isn't given as a value."]}, "run_times": {"this_property": ["r²SCAN single point with electric field gradients (11 atoms, 1,008 k-points): 34 s on 16 vCPUs (Intel Xeon).", "r²SCAN single point with electric field gradients on a coarser k-mesh as a check (11 atoms, 486 k-points): 92 s on 4 vCPUs (Intel Xeon).", "r²SCAN single point (11 atoms, 486 k-points): 13 s on 16 vCPUs (AMD EPYC).", "Together these used 19 vCPU-minutes."]}}